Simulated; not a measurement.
{"formula": "Sr2GeO4", "space_group": "P2_1/c", "property": "refractive index and optical absorption", "method": {"name": "r²SCAN by independent particles, moved to HSE06's gap, without excitons, local fields, phonons or spin–orbit coupling", "program": "dft", "known_error": "In our tests on 54 crystals with direct gaps over 1.2 eV, it missed the refractive index measured below the gap by 3% on average, while Abbe numbers were about a quarter too high, and absorption near the edge was often only half the measured."}, "notes": ["The remaining notes are on the crystal's structure and ground state.", "The gap in r²SCAN is typically 20 to 30% too narrow, by our tests."], "values": {"refractive_index_at_long_wavelengths": 1.77, "electronic_permittivity": 3.12, "refractive_index_at_589_nm": 1.79, "refractive_index_at_589_nm_by_polarisation": {"at 7° from c": 1.77, "nearly perpendicular to the bc plane": 1.79, "along b": 1.8}, "birefringence_at_long_wavelengths": 0.027, "birefringence_at_589_nm": 0.028, "abbe_number": 51, "onset_of_direct_absorption_at_1_per_μm_eV": 5.8, "onset_above_band_gap_eV": 0.28, "onset_of_direct_absorption_at_10_per_μm_eV": 6.54, "direct_absorption_at_589_nm_per_μm": 0, "efficiency_of_an_ideal_solar_cell_0.5_μm_thick_by_direct_absorption_percent": 0.0}, "structure": {"cell": {"a": 5.844, "b": 7.218, "c": 11.096, "beta": 116.92}, "sites": [["Sr", "4e", 0.0193, 0.0028, 0.3002], ["Sr", "4e", 0.2994, 0.6535, 0.571], ["Ge", "4e", 0.347, 0.217, 0.5821], ["O", "4e", 0.1437, 0.1693, 0.138], ["O", "4e", 0.2653, 0.1709, 0.9253], ["O", "4e", 0.2753, 0.5176, 0.061], ["O", "4e", 0.3269, 0.7472, 0.3081]], "relaxed_in": "r²SCAN", "starting_structure": "a calculated one from the Materials Project"}, "ground_state": {"method": "r²SCAN", "program": "dft", "energy_above_hull_meV_per_atom": 0, "magnetic_order": "none"}, "notes_on_the_results": {"notes": ["Every transition is moved up by 1.02 eV, which makes the least direct gap 5.52 eV, as in HSE06. That is also its band gap.", "The transition across r²SCAN's least direct gap, at Γ, is weak: its Kane energy 2|p|²/m is 0.93 eV, as a mean over polarisations. That is summed over the 2 transitions within about 0.03 eV of the lowest. The first transition at that point whose mean Kane energy is 1 eV or more lies 0.34 eV higher.", "Some polarisation reaches 1 per μm at 5.55 eV, and at 6.00 eV all of them do, a spread of 0.45 eV.", "Up to 13 eV, the mean ε₂, smoothed, has peaks of 4.2 at 8.6 eV and 3.6 at 10.9 eV.", "The onsets share the error of HSE06's gap. In our tests on crystals other than halides to which it gave 4 to 6 eV, HSE06 missed 14 measured band gaps by 0.4 eV on average, nearly always too narrow, and 28 edges of absorption by as much, either way."]}, "run_times": {"this_property": ["HSE06 single point with band energies (28 atoms, 18 k-points, bands at 1 k-point): 1.8 min on 16 vCPUs (AMD EPYC).", "r²SCAN single point with independent-particle optics, 2 runs (28 atoms, 40 k-points): 45 s (1 k-point for the optics, 90 empty bands) and 21 min (128 empty bands) on 4 vCPUs.", "Together these used 1.9 vCPU-hours."]}}